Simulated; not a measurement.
{"property": "XPS core-level shifts at a defect", "host": "α-quartz SiO₂", "formula": "SiO2", "space_group": "P3_221", "defect": "Zr on a site of Si next to a vacancy of Si", "symbol": "Zr_Si–v_Si(0)", "charge": 0, "series": ["Core-level shifts of Zr in α-quartz SiO₂", "Core-level shifts of the host's atoms around a guest on a site of Si next to a vacancy of Si in α-quartz SiO₂"], "method": "Every value is calculated by DFT, and not measured, in the plane-wave PAW program VASP 6.6.1. The cell has 144 sites, on a lattice from r²SCAN in our DFT code, with one mean-value k-point, a cutoff of 410 eV and the PAW files O, Si_GW and Zr_sv. The start is the lowest state of this charge in an earlier search of many sites, shapes and spins, in r²SCAN and HSE06. Its relaxation is in the meta-GGA r²SCAN, as a closed shell. That state's bonds, charges and core levels are used to choose at most three atoms, within 5.5 Å of the defect. On that structure, r²SCAN, the screened hybrid HSE06 and the GGA PBEsol give each one's binding energy as the difference of two total energies (ΔSCF), without and with a whole core hole. Its electron leaves the cell, the valence electrons relax, and the atoms and the other core electrons are held. The hole has no spin, and there is no spin–orbit coupling. Such an energy holds a constant of the PAW file, so only its shift is given, from a reference in the same supercell. Our own code aligns each cell with the perfect one by its far atoms' core levels, and takes out the potential of a charged defect's images, as Kumagai and Oba's point charges (Phys. Rev. B 89, 195205) in the crystal's calculated static permittivity. Bader charges are from critic2, with the smooth valence density summed in the whole density's basins, so they can differ from all-electron ones. The warm-ups start from neutral atoms' density, which in a charged cell draws a harmless warning from VASP's mixer (BRMIX).", "definitions": "A positive shift is to a higher binding energy. It's that between two peaks of one sample, with one Fermi level, in the limit of few defects. A defect that moves the Fermi level also moves all the peaks together, which isn't counted. A charged defect's own potential is counted, with no screening by free carriers or by a nearby defect of the other sign. The initial-state part is from the Kohn–Sham core level in the ground state, and the screening part is the rest, which is negative where the electrons screen the hole better than at the reference. The final state is the one that an SCF with a closed shell reached, and there are no satellites, widths or intensities. Few atoms lie beside a dilute defect, so a shift doesn't show that its peak could be seen. A small v is a vacancy.", "lab_check": "This method missed its lab check, whose mark was a mean miss of 25%. On 36 shifts of a host's atom with one or two known bonds changed, r²SCAN's mean miss was 0.63 eV, or 56% of the measured shifts' mean size (59% in HSE06 and 52% in PBEsol). Of the 34 that were measured at 0.3 eV or more, it gave 33 the right sign and 1 almost no shift, but it gave the smaller shift of Si–H in silicon the wrong sign. All are lines of O, C, Si, Ge or As, so no metal's line was checked, and none was measured at a lone defect in a bulk crystal. They are of the same bond at a surface, at an interface or in a film, where its strain, screening and charge differ. Our shift was too large in 13 of the 14 where our defect was charged (mostly O–H), and too small in 15 of the 22 where it was neutral. On 6 shifts between two forms of a guest, mostly in heavily doped or implanted samples, r²SCAN's mean miss was 2.55 eV (89%), with every sign right. Most of that miss is from two shifts in SiO₂ between forms of opposite charge, which it made about 2.5 times too large.", "known_error": "In our tests in r²SCAN, a cell about twice as large moved 35 shifts at 16 charged defects by a mean 0.02 eV (1.5% of their mean size) and at most 0.08, and 12 shifts at 6 neutral ones by a mean 0.04 eV (6%) and at most 0.15, at a deep defect in silicon. A cutoff of 600 eV with harder PAW files for the light elements moved 20 shifts by a mean 0.01 eV (0.7%). Like atoms' core levels in the perfect cells differ by up to 0.04 eV, and mostly by under 0.01, so a shift of under 0.1 eV means little. Searching 61 defects again, with three times the random moves, found a lower state at 7 of their 183 stable charges (4%).", "lines": [{"line": "Zr 3d", "atom": "Zr2", "which": "the defect's own Zr", "neighbours_in_r²SCAN": "6 O at 1.91 to 2.79 Å", "Bader_charge_in_r²SCAN_e": 2.68, "against": "the line of Zr_Si(0) in the same crystal", "shift_eV": {"r²SCAN": 0.45, "HSE06": 0.52, "PBEsol": 0.37}, "agreement_between_methods": "The three methods agree on the sign. They span 0.15 eV, or 34% of their mean size.", "parts_in_r²SCAN_eV": {"initial_state": 0.65, "screening": -0.2}, "alignment_and_images_included_in_r²SCAN_eV": -0.08, "reference_sites_in_r²SCAN": [{"neighbours": "4 O at 1.93 to 1.94 Å", "Bader_charge_e": 2.63}]}, {"line": "O 1s", "atom": "O1", "which": "part of the defect itself, on no site of O's own or sharing one", "neighbours_in_r²SCAN": "2 O at 1.44 to 1.48 Å and 1 Zr at 2.47 Å", "Bader_charge_in_r²SCAN_e": -0.13, "against": "the line of O in the perfect crystal", "note": "With the hole the lowest empty level lies only 0.03 eV in r²SCAN and 0.02 eV in PBEsol above the highest filled one, at this k-point, and the far atoms feel only part of the charge that they do of a hole in the perfect crystal (64% in PBEsol). So some charge may have fallen towards that hole, or another final state may lie close by, and this shift is less sure.", "shift_eV": {"r²SCAN": 3.81, "HSE06": 4.19, "PBEsol": 3.66}, "agreement_between_methods": "The three methods agree on the sign. They span 0.53 eV, or 14% of their mean size.", "parts_in_r²SCAN_eV": {"initial_state": 5.04, "screening": -1.23}, "alignment_and_images_included_in_r²SCAN_eV": -0.01, "reference_sites_in_r²SCAN": [{"neighbours": "2 Si at 1.61 to 1.62 Å", "Bader_charge_e": -1.62}]}, {"line": "O 1s", "atom": "O5", "which": "of the O at and around the defect, the one with the largest negative initial-state shift, which is on or near a site of its own, 1.7 Å from the nearest part of the defect", "neighbours_in_r²SCAN": "1 Si at 1.60 Å and 1 Zr at 2.07 Å", "Bader_charge_in_r²SCAN_e": -1.48, "against": "the line of O in the perfect crystal", "shift_eV": {"r²SCAN": -1.97, "HSE06": -1.94, "PBEsol": -1.88}, "agreement_between_methods": "The three methods agree on the sign. They span 0.09 eV, or 5% of their mean size.", "parts_in_r²SCAN_eV": {"initial_state": -1.26, "screening": -0.71}, "alignment_and_images_included_in_r²SCAN_eV": -0.01, "reference_sites_in_r²SCAN": [{"neighbours": "2 Si at 1.61 to 1.62 Å", "Bader_charge_e": -1.62}]}], "structure_in_r²SCAN": {"shape": "One O lies between the sites, with 2 O at 1.44 to 1.48 Å and 1 Zr at 2.47 Å. One Zr lies about midway between a 4-fold site of Si and a 2-fold site of O, both empty, with 6 O at 1.91 to 2.79 Å. A 4-fold site of Si is empty, 1.28 Å from the O and 2.25 Å from the Zr. Those two atoms are 2.47 Å apart.", "largest_force_eV_per_Å": 0.02, "triplet_above_the_closed_shell_at_this_structure_and_k_point_eV": 3.49, "nearest_and_most_shifted_atoms": {"columns": "atom, x, y and z (Å from the defect's middle), Bader charge (e), and initial-state shift (eV; O 1s, Si 2p and Zr 3d) from its own site in the perfect crystal, or for one of the defect's own atoms from its reference", "rows": ["O1 0.262 1.041 -0.090 -0.13 +5.04", "Zr2 0.374 -1.310 0.671 +2.68 +0.65", "O3 -1.086 1.063 0.510 -0.77 +2.51", "O4 0.138 1.009 -1.527 -0.73 +2.37", "O5 -1.081 -1.334 -0.805 -1.48 -1.26", "O6 1.024 -2.908 -0.139 -1.42 -0.66", "O7 -0.445 -2.116 2.237 -1.42 -0.55", "O8 2.109 -1.109 1.777 -1.49 -1.06", "Si9 0.767 2.387 -2.299 +3.21 +0.50", "Si10 -1.479 2.511 1.346 +3.21 +0.62", "O11 0.816 3.500 -1.155 -1.61 +0.33", "Si12 -1.501 -2.088 -2.155 +3.21 -0.55", "O13 -0.159 2.951 2.139 -1.61 +0.36", "O14 3.298 1.425 0.047 -1.62 +0.19", "Si15 -1.810 -1.922 3.043 +3.22 -0.35", "O16 2.301 2.055 2.405 -1.61 +0.16"]}, "references": {"Zr_Si(0)": "One Zr lies on a 4-fold site of Si, with 4 O at 1.93 to 1.94 Å."}, "primitive_cell_Å": ["4.9192 0.0000 0.0000", "-2.4596 4.2602 0.0000", "0.0000 0.0000 5.4160"], "supercell_matrix": [[-2, 1, 0], [-2, -3, 0], [2, 1, 2]], "nearest_image_Å": 13}, "run_times": ["r²SCAN relaxation in VASP, with core levels and a triplet's single point, 2 runs (143 to 144 atoms): 1,239 to 1,326 s each on 16 vCPUs (AMD EPYC, Intel Xeon).", "r²SCAN relaxation of the perfect cell in VASP, with core levels and Bader charges (144 atoms): 271 s on 16 vCPUs (Intel Xeon).", "r²SCAN single point in VASP, and its Bader charges in critic2, 3 runs (143 to 144 atoms): 190 to 205 s each on 16 vCPUs (AMD EPYC, Intel Xeon).", "r²SCAN single points without a core hole and with each, in VASP, from a semilocal warm-up, 3 runs (143 to 144 atoms): 248 to 1,316 s each on 16 vCPUs (AMD EPYC).", "HSE06 single point without a core hole, in VASP, from a semilocal warm-up, 3 runs (143 to 144 atoms): 608 to 883 s each on 16 vCPUs (AMD EPYC, Intel Xeon).", "HSE06 single point with a core hole, in VASP, from a semilocal warm-up, 5 runs (143 to 144 atoms): 787 to 1,592 s each on 16 vCPUs (AMD EPYC, Intel Xeon).", "PBEsol single points without a core hole and with each, in VASP, from a semilocal warm-up, 3 runs (143 to 144 atoms): 157 to 475 s each on 16 vCPUs (AMD EPYC).", "PBEsol single point without a core hole, in VASP, from a semilocal warm-up (144 atoms): 74 s on 16 vCPUs (Intel Xeon)."]}